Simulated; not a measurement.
{"formula": "BiSnF5", "space_group": "Cm", "property": "refractive index and optical absorption", "method": {"name": "r²SCAN by independent particles, moved to HSE06's gap, without excitons, local fields, phonons or spin–orbit coupling", "program": "dft", "known_error": "In our tests on 54 crystals with direct gaps over 1.2 eV, it missed the refractive index measured below the gap by 3% on average, while Abbe numbers were about a quarter too high, and absorption near the edge was often only half the measured."}, "notes": ["If p, d or f levels of Bi form a band edge, spin–orbit coupling mixes them, which can brighten a weak or forbidden transition, though not one that parity forbids, and can shrink the spread between polarisations.", "The onsets share the error of HSE06's gap. In our tests on 56 compounds of Tl, Pb or Bi, HSE06 without spin–orbit coupling missed the measured gap by 0.5 eV on average, and was usually too wide.", "Coordinates of k are in the reciprocal axes of the conventional cell.", "The remaining notes are on the crystal's structure and ground state.", "Without spin–orbit coupling, the gap in r²SCAN of a compound of Pb, Bi or Po can be far wider than the real one, as it is in PbTe and Bi₂Te₃.", "With spin–orbit coupling a gap in r²SCAN is usually too narrow, so it needn't be nearer the real one than the gap without."], "caution": "Some of these results are doubtful; see the notes after them.", "structure": {"cell": {"a": 7.909, "b": 3.826, "c": 7.828, "beta": 113.34}, "sites": [["Bi", "2a", 0, 0, 0], ["Sn", "2a", 0.3661, 0, 0.4793], ["F", "2a", 0.0601, 0, 0.3062], ["F", "2a", 0.2724, 0, 0.9838], ["F", "2a", 0.4879, 0, 0.7815], ["F", "2a", 0.6512, 0, 0.1352], ["F", "2a", 0.7818, 0, 0.5717]], "relaxed_in": "r²SCAN", "starting_structure": "a calculated one from the Alexandria database"}, "values": {"refractive_index_at_long_wavelengths": 1.83, "electronic_permittivity": 3.34, "refractive_index_at_589_nm": 1.87, "refractive_index_at_589_nm_by_polarisation": {"at 18° from a": 1.83, "at 41° from c": 1.87, "along b": 1.9}, "birefringence_at_long_wavelengths": 0.064, "birefringence_at_589_nm": 0.07, "abbe_number": 28, "onset_of_direct_absorption_at_1_per_μm_eV": 4.55, "onset_above_band_gap_eV": 0.15, "onset_of_direct_absorption_at_10_per_μm_eV": 5.22, "direct_absorption_at_589_nm_per_μm": 0, "efficiency_of_an_ideal_solar_cell_0.5_μm_thick_by_direct_absorption_percent": 0.0}, "ground_state": {"method": "r²SCAN", "program": "dft", "energy_above_hull_meV_per_atom": 67, "magnetic_order": "none"}, "notes_on_the_results": {"notes": ["Every transition is moved up by 0.74 eV, which makes the least direct gap 4.52 eV, as in HSE06. The band gap in HSE06 is 4.40 eV, and without phonons nothing is absorbed between the two.", "The transition across r²SCAN's least direct gap, at the zone-boundary point k = (1, 0, 0), is weak: its Kane energy 2|p|²/m is 0.56 eV, as a mean over polarisations. The first transition at that point whose mean Kane energy is 1 eV or more lies 0.19 eV higher.", "Some polarisation reaches 1 per μm at 4.52 eV, and at 5.18 eV all of them do, a spread of 0.66 eV. The first polarisation lies at 6° from a and the last along b, 90° apart.", "Up to 12 eV, the mean ε₂, smoothed by 0.1 eV, has peaks of 3.6 at 5.5 eV, 5.0 at 7.6 eV, 5.2 at 8.2 eV and 3.5 at 9.9 eV.", "Spin–orbit coupling, which is left out, narrows the least direct gap by 0.89 eV, and may move the onsets by as much."]}, "run_times": {"this_property": ["HSE06 single point with band energies (7 atoms, 64 k-points, bands at 4 k-points): 10 s on 16 vCPUs (AMD EPYC).", "r²SCAN single point with independent-particle optics (7 atoms, 192 k-points, 56 bands, k·p interpolation between the k-points): 27 s on 4 vCPUs (AMD EPYC).", "r²SCAN single point with independent-particle optics (7 atoms, 192 k-points, 1 k-point for the optics, 14 empty bands): 18 s on 4 vCPUs (AMD EPYC).", "Together these used 5.7 vCPU-minutes."]}}